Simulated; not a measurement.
{"formula": "BaAuSn3", "space_group": "I4mm", "property": "phonon-limited electrical resistivity", "method": {"name": "Harmonic phonons and their coupling to the electrons by linear response in r²SCAN, without spin–orbit coupling, and then the Boltzmann equation, whose result our own script scales to the converged plasma energy", "program": "dft", "known_error": "In our tests it gave 0.35 to 1.6 times the measured resistivities of 37 compounds, and typically 0.85 times."}, "notes": ["The mesh of phonons stands for a supercell 11 Å wide. The electrons' smearing of 0.4 eV, with which the phonons were calculated, can hide a weak charge-density wave. For the sums over the Fermi surface, the phonons and their coupling were interpolated onto a much denser mesh.", "The resistivity that is given without an axis is the inverse of the conductivity's mean over directions, the mean free path is a mean too, and the plasma energy a root mean square.", "Spin–orbit coupling is left out, which may matter with Au.", "In our tests on 20 superconductors, λ in r²SCAN was typically 1.5 times the value inferred from experiment."], "structure": {"cell": {"a": 5.058, "c": 11.175}, "sites": [["Ba", "2a", 0, 0, 0], ["Au", "2a", 0, 0, 0.3547], ["Sn", "2a", 0, 0, 0.5992], ["Sn", "4b", 0, 0.5, 0.2479]], "relaxed_in": "r²SCAN", "starting_structure": "a measured one from the Crystallography Open Database"}, "values": {"resistivity_300K_microohm_cm": 20, "resistivity_by_axis_300K_microohm_cm": {"a": 14, "c": 79}, "resistivity_rise_300K_percent_per_K": 0.34, "resistivity_77K_microohm_cm": 4.2, "resistivity_of_8nm_wire_along_best_of_three_axes_300K_microohm_cm": 32, "current_weighted_mean_free_path_300K_nm": 13, "drude_lifetime_300K_fs": 12, "electronic_thermal_conductivity_by_wiedemann_franz_300K_W_per_m_K": 37, "plasma_energy_eV": 4.5, "plasma_energy_by_axis_eV": {"a": 5.3, "c": 2.1}, "root_mean_square_fermi_speed_1e6_m_per_s": 0.98, "states_of_both_spins_at_fermi_level_per_eV_per_atom": 0.23, "electron_phonon_coupling_lambda": 0.31, "transport_electron_phonon_coupling": 0.33, "phonon_energy_below_which_half_of_the_transport_coupling_lies_meV": 8.4, "phonon_energy_below_which_half_of_the_resistivity_at_77K_lies_meV": 7.8}, "ground_state": {"method": "r²SCAN", "program": "dft", "energy_above_hull_meV_per_atom": 0, "magnetic_order": "none"}, "notes_on_the_results": {"notes": ["In μΩ cm, the resistivity is 1207 times the transport coupling, λ_tr, over the square of the plasma energy in eV, times 0.99 for how fully 300 K excites the phonons, and times 1.03 for the rest: the current favours the states that scatter least, and the bands change within kT of the Fermi level. The rise with temperature and the value at 77 K are by Ziman's formula, which at 77 K lay 10 to 80% above the full Boltzmann equation in our tests.", "The wire is a square one along a, the best of three directions at right angles, whose walls scatter every electron diffusely. Wires in other directions may differ: in our two tests on cubic metals, they gave up to 7% more in NiAl, and about twice as much in ReO₃.", "The mean free path isn't scaled to the converged plasma energy, and its convergence with the mesh for the Fermi surface wasn't checked. With an eighth of the points on the mesh for the Fermi surface, the resistivity comes out 1% lower, and the wire's differs by under 1%. The full mesh's density of states is within 3% of the converged one. The phonons' own mesh wasn't refined. The phonons were calculated directly at none of the wavevectors that would double the primitive cell, so an instability there could be missed."]}, "run_times": {"this_property": ["r²SCAN single point, 2 runs (5 atoms): 7 s (75 k-points) and 18 s (600 k-points) on 4 vCPUs (AMD EPYC).", "r²SCAN relaxation (5 atoms, 256 k-points, 2 steps): 13 s on 4 vCPUs (AMD EPYC).", "r²SCAN DFPT electron–phonon coupling with its ground state, Boltzmann resistivity and Eliashberg equations (5 atoms, 243 k-points, 9-point q-mesh, 4,608-point fine k- and q-mesh): 55 min on 16 vCPUs (AMD EPYC).", "Together these used 15 vCPU-hours."]}}